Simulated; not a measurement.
{"formula": "Zr6RhCu5", "space_group": "Cmmm", "property": "orbital make-up of the electronic states", "method": {"name": "r²SCAN, with Löwdin's projections of the states", "program": "our DFT code", "known_error": "In our tests on 61 crystals, our DFT code and VASP agreed within 0.05 eV on a centre and 1 point on a share nine times in ten, but another choice of orbitals often changes a share by 10 to 60% of itself, and typically moves a centre by 0.1 eV, or by 0.3 for an early metal's d and 0.7 for a metal's p."}, "notes": ["Our DFT code projects the states on free atoms' orbitals, made orthogonal by Löwdin's method, and our own script averages over energy, so counts and shares are approximate.", "A shell's centre is the mean energy of the middle 80% of its filled states, over all its element's atoms, and its marks are the means around their 10% and 90% points. Its count includes its share of the bonds, so a formally empty shell has one too.", "Energies are from the Fermi level, and states are counted down to −12 eV, or −17 for Zr 4d. A shell may have gaps between its marks, so its centre is a mean and needn't be a level. Weight in a distant band can pull a mark far out, and the centre too.", "Densities of states are of both spins, and are converged to about 5%, except beside narrow peaks and in dips. Those at the Fermi level are averaged over about 0.1 eV, so beside a steep edge they take in its tail.", "The rest of the states lies in shells that aren't named, such as most elements' outer s, or in no orbital, as between the atoms. Most metals' empty p shells aren't projected on, so their neighbours' counts and shares take in part of that weight."], "caution": "The crystal's structure or ground state is in some doubt; see the notes after the results.", "structure": {"cell": {"a": 4.59, "b": 13.813, "c": 6.572}, "sites": [["Zr", "4k", 0, 0, 0.25], ["Zr", "8n", 0, 0.3327, 0.2515], ["Rh", "2b", 0.5, 0, 0], ["Cu", "2c", 0.5, 0, 0.5], ["Cu", "4i", 0, 0.1691, 0], ["Cu", "4j", 0, 0.1638, 0.5]], "relaxed_in": "r²SCAN", "starting_structure": "a calculated one from the Alexandria database"}, "values": {"filled_shells": {"Zr 4d": {"electrons_per_atom": 3.2, "centre_eV": -2.13, "lower_mark_eV": -4.4, "upper_mark_eV": -0.3}, "Rh 4d": {"electrons_per_atom": 8.3, "centre_eV": -3.23, "lower_mark_eV": -4.3, "upper_mark_eV": -1.9}, "Cu 3d": {"electrons_per_atom": 9.6, "centre_eV": -3.37, "lower_mark_eV": -4.0, "upper_mark_eV": -2.4}}, "states_at_the_fermi_level_per_eV_per_atom": 0.76, "mean_states_per_eV_per_atom_in_ranges_from_the_fermi_level": {"−1.5 to 0 eV": 0.76, "−0.3 to 0 eV": 0.9, "0 to 0.3 eV": 0.76, "0 to 1.5 eV": 0.87}, "shares_at_the_fermi_level_percent": {"Zr 4d": 72, "Cu 3d": 9, "Rh 4d": 3, "the rest": 15}, "states_at_the_fermi_level_per_eV_per_atom_of_its_element": {"Zr 4d": 1.09, "Rh 4d": 0.31, "Cu 3d": 0.17}}, "ground_state": {"method": "r²SCAN", "program": "our DFT code", "energy_above_hull_meV_per_atom": 57, "magnetic_order": "ferromagnetic", "kind_of_order_is_decided_in_this_method": false}, "notes_on_the_results": {"notes": ["Within 1.5 eV of the Fermi level the density of states, per eV and atom and averaged over about 0.1 eV, is highest (1.04) at +0.85 eV. Within 1.5 eV of the Fermi level it is lowest (0.57) at −1.30 eV.", "The remaining notes are on the crystal's structure and ground state.", "The magnetic order is undecided, since the lowest states are too close to rank with confidence. DFT often gives a metal weak moments that the real one lacks, so this one's may not be real."]}, "run_times": {"this_property": ["Our DFT code, r²SCAN single point with density of states (12 atoms, 384 k-points, 2,250-point k-mesh for the density of states, spin-polarised): 3.1 min on 16 vCPUs (Intel Xeon)."]}}